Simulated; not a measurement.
{"formula": "Mg2TeO5", "space_group": "C2/c", "property": "Seebeck coefficient against doping and temperature", "of": {"carriers": "electrons"}, "method": {"name": "Boltzmann equation at a constant relaxation time, on HSE06's bands with spin–orbit coupling, as our own script fitted them to its levels and r²SCAN's", "program": "The DFT code and BoltzTraP2 26.3.1", "known_error": "In our only tests with gaps over 1 eV in r²SCAN, on three oxides and TiCoSb, whose gaps reach 2.2 eV, it fell short of all 14 measured coefficients, typically by a third."}, "notes": ["BoltzTraP2 interpolated the bands from 190 k-points that symmetry leaves distinct, and misses further points near the edges by about 1 meV.", "Each mass is that of one parabolic band with as many electrons and the same conductivity or Seebeck coefficient.", "The values without an axis are for grains of all orientations side by side. In so low a symmetry the axes are the conductivity's principal ones, which are found anew at each doping and temperature.", "While one sign of carrier conducts, the coefficient depends on how the relaxation time changes with energy, and not on its length. The second set of values has scattering in proportion to the density of states, which in doped crystals missed measurements by more, nearly always falling short, and sometimes had the wrong sign.", "The highest power factor is sought among the dopings of 10¹⁷ to 10²¹ per cm³ that give the coefficient the carriers' own sign, and leave the Fermi level within 0.5 eV of the gap.", "Doping only moves the Fermi level in the static crystal's bands, which is crude at 10²¹ per cm³. Phonon drag and polarons are left out, and whether the crystal can be so doped or so heated isn't calculated.", "The remaining notes are on the crystal's structure and ground state.", "The gap in r²SCAN is typically 20 to 30% too narrow, by our tests."], "caution": "Some of these results are doubtful; see the notes after them.", "values": {"net_doping_per_cm3": [1e+18, 1e+19, 1e+20, 1e+21], "seebeck_coefficient_microvolt_per_K": {"300 K": [-392, -202, -63, null], "600 K": [-482, -287, -117, null], "900 K": [-537, -340, -159, null]}, "seebeck_coefficient_with_scattering_by_density_of_states_microvolt_per_K": {"300 K": [-342, -159, -36, null], "600 K": [-430, -237, -75, null], "900 K": [-481, -285, -108, null]}, "seebeck_coefficient_by_axis_microvolt_per_K": {"best conducting": {"300 K": [-393, -203, -63, null], "600 K": [-483, -288, -118, null], "900 K": [-538, -341, -160, null]}, "second": {"300 K": [-392, -202, -63, null], "600 K": [-482, -287, -117, null], "900 K": [-538, -341, -161, null]}, "third": {"300 K": [-391, -201, -62, null], "600 K": [-481, -286, -116, null], "900 K": [-535, -338, -157, null]}}, "conductivity_over_relaxation_time_1e18_per_ohm_m_s": {"300 K": [0.061, 0.6, 5.5, null], "600 K": [0.058, 0.57, 5.3, null], "900 K": [0.054, 0.54, 5.1, null]}, "conductivity_over_relaxation_time_by_axis_1e18_per_ohm_m_s": {"best conducting": {"300 K": [0.067, 0.67, 6.2, null], "600 K": [0.065, 0.64, 6.0, null], "900 K": [0.061, 0.61, 5.8, null]}, "second": {"300 K": [0.062, 0.61, 5.6, null], "600 K": [0.059, 0.58, 5.4, null], "900 K": [0.055, 0.55, 5.2, null]}, "third": {"300 K": [0.053, 0.52, 4.7, null], "600 K": [0.05, 0.49, 4.6, null], "900 K": [0.047, 0.46, 4.3, null]}}, "fermi_level_above_the_conduction_band_bottom_eV": {"300 K": [-0.05, 0.02, 0.16, null], "600 K": [-0.16, -0.04, 0.15, null], "900 K": [-0.29, -0.11, 0.12, null]}, "conductivity_mass_in_electron_masses": {"300 K": [0.46, 0.47, 0.51, null], "600 K": [0.49, 0.49, 0.53, null], "900 K": [0.52, 0.52, 0.55, null]}, "seebeck_mass_in_electron_masses": {"300 K": [0.45, 0.45, 0.46, null], "600 K": [0.46, 0.46, 0.47, null], "900 K": [0.47, 0.47, 0.48, null]}, "highest_power_factor_over_relaxation_time_1e10_W_per_m_K2_s": {"300 K": 2.7, "600 K": 7.4, "900 K": 13}, "doping_at_that_power_factor_per_cm3": {"300 K": 2e+19, "600 K": 7e+19, "900 K": 1e+20}, "seebeck_coefficient_at_that_power_factor_microvolt_per_K": {"300 K": -138, "600 K": -136, "900 K": -139}, "gap_of_these_bands_eV": 4.41}, "structure": {"cell": {"a": 10.36, "b": 5.153, "c": 7.182, "beta": 112.34}, "sites": [["Mg", "8f", 0.1356, 0.4837, 0.2354], ["Te", "4a", 0, 0, 0], ["O", "4e", 0, 0.8192, 0.25], ["O", "8f", 0.0775, 0.3189, 0.4562], ["O", "8f", 0.1778, 0.1403, 0.1425]], "relaxed_in": "r²SCAN", "starting_structure": "a calculated one from the Alexandria database"}, "ground_state": {"method": "r²SCAN", "program": "dft", "energy_above_hull_meV_per_atom": 10, "magnetic_order": "none"}, "notes_on_the_results": {"notes": ["The bands are r²SCAN's, corrected by a fit to HSE06's own levels at 42 k-points. Near the edges the fit misses a point that is left out of it by about 4 meV, on average.", "The bands have a gap of 4.41 eV, against a gap of 3.28 eV in r²SCAN with spin–orbit coupling.", "Within 0.3 eV of their bottom, the conduction bands have minima at Γ (one valley).", "A null Seebeck coefficient at one doping is where the Fermi level would lie over 0.5 eV beyond the gap, which wasn't calculated."]}, "run_times": {"this_property": ["r²SCAN+SOC single point with band energies, 6 runs (16 atoms, 60 k-points): from 11 s (bands at 18 k-points) to 33 s (bands at 72 k-points) on 16 vCPUs (Intel Xeon), summing to 2.0 min.", "Gaussian-process model of a hybrid's correction to the bands, 3 runs: 1 to 2 s each on 4 vCPUs (AMD EPYC), summing to 4 s.", "HSE06+SOC single point with band energies, 2 runs (16 atoms, 30 k-points, light settings): 99 s (bands at 18 k-points) and 1.7 min (bands at 12 k-points) on 16 vCPUs (Intel Xeon).", "BoltzTraP2, band interpolation and Boltzmann transport (16 atoms, 11 bands, 190 irreducible k-points): 9 s on 4 vCPUs (AMD EPYC).", "BoltzTraP2, band interpolation and search for valleys (16 atoms, 11 bands, 190 irreducible k-points): 4 s on 4 vCPUs (AMD EPYC).", "Together these used 88 vCPU-minutes."]}}